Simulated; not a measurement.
{"material": "amorphous SiO₂/largely crystalline HfO₂ with an oxide layer of 75% P and 25% Pa", "family": "dipole layers between amorphous silica and largely crystalline hafnia", "design": {"dopant": "P", "codopant": "Pa", "share": 25}, "added_cations_1e14_per_cm2": {"P": 5.44, "Pa": 1.81}, "method": "Learned potentials made this structure. NEP89 quenched the two films, and PET-MAD relaxed them, and then, with every mass set to 25 u, melted the middle of the stack at 5000 K, held it at 3200 K for 4.5 ps, cooled it to 1400 K in 9 ps and then to 100 K, and relaxed it. r²SCAN at 500 eV (PAW, Γ point, dipole correction) then relaxed it for up to 12 steps, towards 0.12 eV/Å. Atoms tagged 0 stayed where the potentials put them, and those tagged 2 moved as one body. The undoped stacks' and crystalline oxides' values were calculated beforehand in the DFT code, with the same PAW files. A threshold shift is the vacuum step of a blank, which is the same stack with a layer of HfO₂, less this stack's. In trials with P alone, no chain of bonds joined the silica to the hafnia in 3 of 16 cells. The shift of such a cell is that of two separate faces with the oxide between them, and not of a bonded gate stack.", "check_against_measurements": "This method missed its check: for six elements, differences between mean shifts were 0.32 V off, where 0.25 was allowed and predicting no change gives 0.44. That supports a large change's direction, and not its size. The other quantities are unchecked. No measured shift was compared for P. No measured shift was compared for Pa.", "limits": "There is no silicon channel, gate metal or fixed charge, and the layer was put at the interface by hand. The potentials have no explicit long-range electrostatics. PET-MAD's energies favour large dipoles more than r²SCAN's do, so it probably exaggerates differences between layers. The slab's free faces can set its gap. The melt's height is fixed by an assumed volume for each oxide, which the added thickness mostly repeats.", "note": "This is one small glass. Its step scatters from glass to glass by 0.6 to 1.2 V, depending on the layer, so only the mean of many is a prediction. A state's shares are as the DFT code divides it among the atoms, and another division would give other shares.", "zero_of_the_shifts": "The blank only adds HfO₂ to HfO₂, which should shift nothing, yet its vacuum step lies 0.26 ± 0.05 V from that of the stack with no layer, for an unknown cause. So the zero of these shifts is unsure by about that much, and those from the blank were mostly more negative than the measured ones.", "threshold_shift_of_all_cells_V": {"mean": -0.594, "standard_error": 0.094, "cells": 126, "mean_from_the_stack_with_no_layer": -0.326}, "r2SCAN": {"vacuum_step_hafnia_less_silica_eV": -0.421, "slab_gap_eV": 2.278, "highest_filled_state_shares": {"O": 0.95, "Si": 0.0, "Hf": 0.05, "P": 0.0, "Pa": 0.0}, "lowest_empty_state_shares": {"O": 0.08, "Si": 0.0, "Hf": 0.0, "P": 0.0, "Pa": 0.92}, "threshold_shift_V": -1.163, "largest_force_left_eV_per_angstrom": 0.109, "dopants": {"P": {"effective_coordination_number": 3.9, "oxygen_bond_angstrom": 1.536, "share_of_its_oxygens_on_Si": 0.23, "share_of_its_oxygens_on_Hf": 0.36}, "Pa": {"effective_coordination_number": 5.58, "oxygen_bond_angstrom": 2.174, "share_of_its_oxygens_on_Si": 0.25, "share_of_its_oxygens_on_Hf": 0.25}}, "Si_O_Si_bridges": 44, "oxygens_on_one_Si": 8, "O_O_bonds": 0}, "structure_from_the_learned_potentials": {"cell_angstrom": [10.5, 10.5, 30.0], "elements": "O O Si O O O O Si O O O Si O O O Si O Si Si O O O O O O O Si O Si Si O O O Si O O Si O Si O Si O O O O Si O O Si O Si O O O O Si O O Si O O Si Si O O Si Si O Si Si O O O Hf O Hf O Hf Hf Hf Hf Hf O O O O O Hf O O O O O O O Hf O Hf O Hf O Hf O O Hf O Hf O Hf O O O Hf O O O O Hf O O O O O Hf O Hf Hf O O O Hf O Hf O O O O Hf O Hf O O O O P O O O P O O O O O O O P O P O O P O Pa O O P O Pa O O O", "tags": "0111011001111001111101001101100101010000011001100000110001111011000011011112221212222212111212112221222111221211112221221212112112111111222221211111111111111111111111111111", "positions_angstrom": [[8.967, 6.445, 8.158], [9.742, 0.019, 13.129], [1.165, 3.361, 11.83], [5.052, 6.93, 9.551], [9.405, 0.626, 8.044], [8.399, 5.989, 12.447], [9.093, 4.806, 10.201], [9.169, 3.607, 6.289], [5.308, 5.463, 5.33], [5.211, 3.091, 12.955], [1.86, 9.355, 12.541], [7.623, 7.315, 11.933], [3.708, 8.094, 11.532], [7.286, 8.563, 7.921], [1.901, 3.538, 7.571], [2.063, 9.121, 14.126], [8.855, 0.615, 10.655], [2.04, 4.349, 8.964], [9.733, 10.377, 9.44], [2.753, 9.47, 9.641], [4.008, 9.13, 7.41], [3.621, 4.748, 9.176], [6.119, 5.39, 7.763], [0.86, 5.498, 8.831], [5.711, 9.39, 10.448], [7.107, 1.259, 13.454], [3.455, 10.267, 8.406], [7.791, 3.436, 12.091], [2.908, 9.482, 11.269], [6.698, 5.622, 6.211], [3.082, 10.198, 5.249], [0.553, 10.435, 10.459], [2.336, 0.606, 7.582], [10.167, 0.622, 11.699], [7.866, 4.524, 5.864], [0.546, 1.907, 12.083], [9.377, 0.523, 6.417], [7.292, 7.122, 5.855], [1.704, 3.716, 5.968], [3.676, 7.601, 5.115], [1.979, 0.696, 5.987], [3.618, 8.836, 14.569], [6.018, 7.101, 11.953], [3.804, 6.419, 7.295], [4.608, 0.813, 8.929], [3.748, 3.104, 13.635], [6.116, 1.59, 11.015], [8.884, 2.026, 5.965], [8.414, 7.812, 8.832], [9.402, 3.874, 7.874], [4.685, 5.792, 8.486], [0.396, 0.261, 5.839], [1.588, 3.501, 10.269], [2.531, 3.556, 12.682], [2.661, 4.949, 5.405], [9.754, 5.168, 8.779], [0.123, 4.007, 5.606], [10.442, 4.333, 12.308], [6.584, 2.361, 12.386], [3.984, 3.303, 17.338], [7.931, 7.53, 10.348], [7.172, 8.71, 6.288], [8.91, 4.598, 11.787], [3.834, 0.323, 11.49], [8.358, 9.813, 5.918], [4.127, 9.036, 5.794], [3.829, 6.07, 5.712], [2.122, 2.226, 5.411], [5.148, 7.879, 10.839], [5.139, 0.437, 10.471], [5.762, 9.239, 5.622], [9.654, 8.822, 9.029], [9.052, 4.093, 19.579], [7.194, 3.275, 19.47], [2.085, 1.967, 19.173], [3.849, 9.437, 23.35], [0.348, 5.556, 24.83], [2.096, 1.6, 24.454], [3.784, 8.495, 19.615], [7.345, 4.193, 23.36], [5.66, 5.926, 20.76], [2.098, 6.852, 24.458], [9.087, 5.603, 22.879], [7.349, 8.001, 24.885], [9.085, 0.352, 22.867], [0.347, 7.998, 24.881], [3.77, 9.71, 21.261], [0.347, 4.19, 23.356], [7.278, 9.747, 21.194], [2.111, 9.715, 19.258], [7.53, 1.72, 20.742], [5.6, 8.322, 23.07], [9.264, 8.45, 15.355], [2.096, 5.602, 22.875], [7.551, 6.979, 20.476], [0.528, 8.373, 19.39], [7.344, 2.748, 24.883], [7.346, 9.439, 23.35], [9.094, 3.076, 23.067], [9.164, 5.743, 20.759], [9.096, 8.322, 23.066], [0.346, 9.438, 23.352], [7.341, 0.306, 24.825], [0.325, 6.987, 20.923], [7.168, 8.77, 19.3], [0.42, 9.696, 21.199], [9.093, 1.602, 24.453], [5.595, 3.076, 23.069], [2.038, 0.611, 20.751], [5.598, 5.604, 22.877], [3.762, 1.732, 21.031], [3.756, 0.212, 16.237], [0.445, 3.224, 19.393], [9.172, 9.185, 19.495], [3.848, 0.303, 24.823], [2.098, 3.073, 23.064], [0.347, 2.746, 24.876], [9.157, 0.401, 20.697], [5.594, 0.353, 22.865], [3.847, 7.997, 24.881], [7.223, 4.52, 21.256], [2.097, 8.323, 23.066], [2.226, 7.194, 19.19], [5.598, 6.852, 24.463], [3.9, 7.027, 21.067], [3.7, 3.139, 19.457], [5.595, 1.598, 24.453], [5.488, 2.18, 19.342], [3.975, 4.478, 21.087], [0.339, 0.305, 24.823], [5.575, 0.711, 20.772], [8.784, 0.766, 16.171], [2.137, 5.858, 20.748], [5.869, 4.822, 19.01], [5.484, 7.324, 19.144], [0.226, 1.731, 20.875], [7.344, 5.556, 24.841], [9.096, 6.853, 24.462], [3.844, 2.745, 24.883], [3.847, 4.189, 23.357], [2.094, 0.35, 22.87], [1.892, 2.046, 16.289], [3.847, 5.555, 24.832], [0.435, 4.444, 21.197], [0.048, 7.915, 15.949], [0.032, 4.27, 17.51], [5.868, 4.436, 16.048], [2.091, 4.475, 19.297], [4.339, 4.335, 16.308], [4.01, 5.765, 16.782], [7.706, 2.512, 17.632], [0.506, 8.585, 17.204], [7.51, 0.082, 18.208], [8.261, 5.362, 17.062], [10.398, 6.362, 16.183], [4.461, 8.429, 16.955], [2.617, 1.085, 15.491], [1.124, 7.964, 14.787], [4.504, 9.363, 15.785], [9.861, 6.464, 18.658], [9.621, 1.331, 18.624], [8.415, 1.156, 17.619], [7.876, 8.591, 12.882], [8.07, 10.088, 14.384], [1.661, 10.498, 14.886], [5.888, 9.624, 15.244], [9.731, 5.54, 17.416], [7.375, 7.893, 17.439], [6.171, 6.345, 17.2], [5.381, 9.83, 19.338], [3.434, 1.609, 14.249], [3.669, 4.115, 14.914]]}, "structure_after_r2SCAN": {"cell_angstrom": [10.5, 10.5, 30.0], "elements": "O O Si O O O O Si O O O Si O O O Si O Si Si O O O O O O O Si O Si Si O O O Si O O Si O Si O Si O O O O Si O O Si O Si O O O O Si O O Si O O Si Si O O Si Si O Si Si O O O Hf O Hf O Hf Hf Hf Hf Hf O O O O O Hf O O O O O O O Hf O Hf O Hf O Hf O O Hf O Hf O Hf O O O Hf O O O O Hf O O O O O Hf O Hf Hf O O O Hf O Hf O O O O Hf O Hf O O O O P O O O P O O O O O O O P O P O O P O Pa O O P O Pa O O O", "tags": "0111011001111001111101001101100101010000011001100000110001111011000011011112221212222212111212112221222111221211112221221212112112111111222221211111111111111111111111111111", "positions_angstrom": [[8.967, 6.445, 8.158], [9.852, -0.108, 13.008], [1.19, 3.352, 11.789], [5.066, 6.93, 9.542], [9.405, 0.626, 8.044], [8.45, 5.992, 12.465], [9.104, 4.83, 10.2], [9.169, 3.607, 6.289], [5.308, 5.463, 5.33], [5.298, 3.038, 12.786], [1.954, 9.515, 12.454], [7.663, 7.306, 11.942], [3.785, 8.126, 11.539], [7.286, 8.563, 7.921], [1.901, 3.538, 7.571], [2.227, 9.234, 14.012], [8.88, 0.577, 10.647], [2.036, 4.35, 8.957], [9.75, 10.375, 9.418], [2.785, 9.478, 9.647], [4.008, 9.13, 7.41], [3.614, 4.758, 9.177], [6.119, 5.39, 7.763], [0.86, 5.498, 8.831], [5.788, 9.375, 10.408], [7.256, 1.235, 13.317], [3.455, 10.267, 8.406], [7.872, 3.44, 12.041], [3.032, 9.53, 11.245], [6.698, 5.622, 6.211], [3.082, 10.198, 5.249], [0.608, 10.518, 10.348], [2.336, 0.606, 7.582], [10.233, 0.614, 11.632], [7.866, 4.524, 5.864], [0.543, 1.918, 12.084], [9.377, 0.523, 6.417], [7.292, 7.122, 5.855], [1.704, 3.716, 5.968], [3.676, 7.601, 5.115], [1.979, 0.696, 5.987], [3.792, 8.995, 14.441], [6.06, 7.076, 11.94], [3.804, 6.419, 7.295], [4.608, 0.813, 8.929], [3.846, 3.116, 13.474], [6.261, 1.58, 10.883], [8.884, 2.026, 5.965], [8.414, 7.812, 8.832], [9.402, 3.874, 7.874], [4.685, 5.792, 8.486], [0.396, 0.261, 5.839], [1.563, 3.456, 10.216], [2.6, 3.546, 12.558], [2.661, 4.949, 5.405], [9.754, 5.168, 8.779], [0.123, 4.007, 5.606], [10.508, 4.362, 12.28], [6.695, 2.335, 12.273], [4.407, 3.265, 16.954], [7.958, 7.536, 10.357], [7.172, 8.71, 6.288], [8.97, 4.615, 11.785], [3.978, 0.348, 11.468], [8.358, 9.813, 5.918], [4.127, 9.036, 5.794], [3.829, 6.07, 5.712], [2.122, 2.226, 5.411], [5.209, 7.876, 10.826], [5.243, 0.436, 10.414], [5.762, 9.239, 5.622], [9.662, 8.817, 9.023], [9.549, 4.108, 19.248], [7.678, 3.344, 19.091], [2.598, 2.028, 18.822], [4.352, 9.527, 22.96], [0.85, 5.646, 24.44], [2.599, 1.691, 24.064], [4.257, 8.57, 19.19], [7.847, 4.283, 22.97], [6.125, 6.004, 20.398], [2.6, 6.943, 24.068], [9.59, 5.693, 22.489], [7.852, 8.091, 24.495], [9.588, 0.442, 22.477], [0.85, 8.089, 24.491], [4.285, 9.799, 20.847], [0.849, 4.28, 22.966], [7.766, 9.818, 20.786], [2.585, 9.785, 18.882], [8.031, 1.777, 20.318], [6.102, 8.413, 22.68], [9.555, 8.575, 15.182], [2.598, 5.692, 22.485], [8.028, 7.041, 20.07], [1.007, 8.444, 19.069], [7.847, 2.838, 24.493], [7.849, 9.529, 22.961], [9.596, 3.167, 22.677], [9.648, 5.792, 20.387], [9.599, 8.413, 22.676], [0.848, 9.528, 22.962], [7.844, 0.396, 24.435], [0.796, 7.054, 20.566], [7.67, 8.825, 18.889], [0.912, 9.771, 20.819], [9.595, 1.692, 24.063], [6.098, 3.166, 22.679], [2.543, 0.682, 20.374], [6.101, 5.695, 22.487], [4.269, 1.816, 20.666], [3.875, 0.327, 16.162], [0.953, 3.276, 18.991], [9.648, 9.268, 19.108], [4.351, 0.393, 24.434], [2.601, 3.163, 22.674], [0.85, 2.836, 24.486], [9.656, 0.478, 20.325], [6.097, 0.443, 22.475], [4.35, 8.088, 24.491], [7.696, 4.593, 20.857], [2.6, 8.413, 22.676], [2.685, 7.262, 18.828], [6.101, 6.942, 24.073], [4.388, 7.112, 20.667], [4.207, 3.202, 19.108], [6.097, 1.689, 24.064], [5.985, 2.232, 18.962], [4.466, 4.562, 20.716], [0.841, 0.396, 24.433], [6.062, 0.755, 20.383], [9.298, 0.934, 15.738], [2.618, 5.923, 20.36], [6.277, 4.859, 18.631], [5.961, 7.36, 18.753], [0.714, 1.8, 20.475], [7.846, 5.646, 24.451], [9.598, 6.943, 24.072], [4.346, 2.835, 24.493], [4.35, 4.28, 22.967], [2.596, 0.44, 22.481], [1.992, 2.155, 16.176], [4.349, 5.645, 24.442], [0.941, 4.52, 20.8], [0.318, 7.935, 15.694], [0.424, 4.312, 17.133], [6.164, 4.516, 15.604], [2.589, 4.536, 18.899], [4.67, 4.38, 15.988], [4.369, 5.77, 16.576], [8.179, 2.57, 17.256], [0.895, 8.555, 16.918], [8.014, 0.089, 17.664], [8.578, 5.325, 16.886], [10.583, 6.392, 15.846], [4.63, 8.537, 16.811], [2.718, 1.167, 15.415], [1.354, 7.966, 14.512], [4.651, 9.514, 15.678], [10.27, 6.484, 18.334], [10.106, 1.376, 18.219], [8.916, 1.234, 17.217], [7.888, 8.561, 12.925], [8.222, 10.126, 14.323], [1.775, 10.552, 14.842], [6.023, 9.827, 15.141], [10.071, 5.544, 17.124], [7.716, 7.924, 16.996], [6.54, 6.341, 16.909], [5.899, 9.882, 18.931], [3.523, 1.657, 14.151], [3.853, 4.218, 14.669]]}, "run_times": ["melt and quench of 2 cells with the learned potential PET-MAD, 64 runs (172 atoms): 2,131 to 17,304 s each on 4 vCPUs (AMD EPYC, Intel Xeon).", "r²SCAN relaxation, 128 runs (172 atoms): 285 to 2,963 s each on 16 vCPUs (AMD EPYC, Intel Xeon).", "HSE06 single point, 4 runs (172 atoms): 396 to 627 s each on 16 vCPUs (AMD EPYC)."]}